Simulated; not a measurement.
{"formula": "ScRu5Ga6", "space_group": "Immm", "property": "optical response and colour of a metal", "method": {"name": "r²SCAN", "program": "dft", "known_error": "In our tests on 21 metals, its reflectance near 633 nm missed the measured one by 4 percentage points in the median, but by 19 to 28 in copper, TiN and AuAl₂, and in an earlier test by 38 in VN."}, "notes": ["The spectrum is that of independent particles, without local fields or spin–orbit coupling. The free electrons' damping isn't calculated, but taken as 0.1 eV. The transitions between bands are smeared by 0.1 eV, and their lifetimes, which would smooth peaks and dips, are left out.", "A reflectance is a flat surface's at normal incidence, and the colour is that of its mirror reflection in daylight. They and ε are means over polarisations. The film is free-standing and has that mean ε, and the sunlight is AM1.5G. The sphere is far smaller than the wavelength, and a value for a range is a mean over photon energy.", "The lowest plasmon is taken as the first energy at which ε₁ rises through zero with an ε₂ under 2, or under 5 if that zero is sharp. The strongest peak of energy loss can lie far higher. Over 8 eV ε₁ often grazes zero, so the plasmon can be many eV wide, and another zero could have counted. Its energy hasn't been tested against measurement."], "structure": {"cell": {"a": 4.294, "b": 6.149, "c": 12.845}, "sites": [["Sc", "2a", 0, 0, 0], ["Ru", "2d", 0.5, 0, 0.5], ["Ru", "4i", 0, 0, 0.3315], ["Ru", "4j", 0.5, 0, 0.1507], ["Ga", "4h", 0, 0.2196, 0.5], ["Ga", "8l", 0, 0.2664, 0.1773]], "relaxed_in": "r²SCAN", "starting_structure": "a calculated one from the Alexandria database"}, "values": {"unscreened_plasma_energy_of_free_electrons_eV": 3.61, "least_unscreened_plasma_energy_over_polarisations_eV": 2.98, "polarisation_of_plasmon_and_onset": "along a", "lowest_plasmon_eV": 19.47, "interband_onset_eV": null, "reflectance_percent": {"450 nm": 47, "550 nm": 48, "633 nm": 51, "650 nm": 51}, "permittivity_at_633_nm": {"ε1": 1.9, "ε2": 19}, "interband_ε2": {"0.5 eV": 41, "0.75 eV": 40, "1 eV": 34, "1.25 eV": 24, "1.5 eV": 27, "2 eV": 19, "3 eV": 14, "5 eV": 9.1}, "colour_CIELAB": {"L*": 75, "a*": 0, "b*": 2, "C*": 2}, "sunlight_absorbed_by_an_opaque_piece_percent": 45, "daylight_through_a_10_nm_film_percent": 26, "width_of_hyperbolic_range_eV": 0.0, "absorption_of_a_small_sphere_in_water_um2_per_um3": {"400 to 700 nm": 15, "700 to 1350 nm": 5.1}, "mean_interband_ε2_from_800_to_2500_nm": 33}, "ground_state": {"method": "r²SCAN", "program": "dft", "energy_above_hull_meV_per_atom": 48, "magnetic_order": "none"}, "notes_on_the_results": {"notes": ["The free electrons' plasma energy is 3.61 eV (4.6 along a, 3.0 along b and 3.0 along c). The plasmon is given for light polarised along a, where the crystal conducts best. That polarisation's ε₁ first rises through zero at 1.80 eV, but with an ε₂ of 15 that is too damped to count as a plasmon. The lowest zero that is sharp, or has little loss, is the plasmon at 19.47 eV.", "For light polarised along a, the ε₂ of the transitions between bands is already over 1 at 0.3 eV, the lowest energy that is looked at, so no onset is given. A clear window, in which it stays under 1 just above the plasmon, is looked for only where the plasmon lies under 5 eV.", "At 633 nm, depending on the polarisation, it reflects 47% along a, 56% along b and 50% along c, a contrast of 9 points.", "The absorption of a small sphere of it in water has no strong, clear peak between 0.5 and 5 eV, but rises to 42 μm² per μm³ by 5 eV. The sphere's plasmon needs ε₁ near −3.5 and a small ε₂.", "From 0.52 eV to 1.84 eV, ε₁ is negative for one polarisation and positive for another, and that is the widest of several such stretches. But to count as hyperbolic it has to be larger in size than ε₂ in both, and no such range is 0.05 eV wide. Within that stretch it comes nearest at 1.10 eV, where ε is −14 + 27i along a, 11 + 22i along b and −1.5 + 41i along c."]}, "run_times": {"this_property": ["r²SCAN single point with independent-particle optics (12 atoms, 360 k-points, 180-point k-mesh for the optics, 170 bands, k·p interpolation between the k-points): 1.9 min on 4 vCPUs (AMD EPYC)."]}}